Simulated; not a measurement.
{"formula": "Sr2Ca8Mg", "space_group": "P4/mmm", "property": "plasma frequency and Fermi velocity", "method": {"name": "r²SCAN", "program": "The DFT code and BoltzTraP2 26.3.1", "known_error": "In our tests on 28 metals, its plasma frequencies missed the measured ones by 13% in the median and were mostly too high, most of all in the magnets Fe and FeSn, at 1.7 and 2.6 times the measured."}, "notes": ["BoltzTraP2 interpolated the bands from 1887 irreducible k-points. The sums over the Fermi surface are at 300 K, without spin–orbit coupling. The plasma frequency is Drude's, unscreened. All electrons are taken to have one mean free path λ, which isn't calculated. Correlations that make electrons heavier are left out.", "These are the figures of the magnetic order that is given, and can change much with that order."], "caution": "The crystal's structure or ground state is in some doubt; see the notes after the results.", "structure": {"cell": {"a": 5.714, "c": 15.16}, "sites": [["Sr", "2g", 0, 0, 0.3097], ["Ca", "2e", 0, 0.5, 0.5], ["Ca", "2h", 0.5, 0.5, 0.3163], ["Ca", "4i", 0, 0.5, 0.1245], ["Mg", "1a", 0, 0, 0]], "relaxed_in": "r²SCAN", "starting_structure": "a calculated one from the Alexandria database"}, "values": {"plasma_frequency_eV": 2.99, "rms_fermi_velocity_1e5_m_per_s": 3.57, "resistivity_times_mean_free_path_1e-16_ohm_m2": 21.5, "lowest_plasma_frequency_eV": 2.76, "highest_plasma_frequency_eV": 3.1, "resistivity_times_mean_free_path_along_best_axis_1e-16_ohm_m2": 20.2, "resistivity_times_mean_free_path_along_worst_axis_1e-16_ohm_m2": 24.9, "spin_polarisation_of_current_percent": -7}, "ground_state": {"method": "r²SCAN", "program": "dft", "energy_above_hull_meV_per_atom": 83, "magnetic_order": "ferromagnetic", "kind_of_order_is_decided_in_this_method": false}, "notes_on_the_results": {"notes": ["The plasma frequency is 3.10 eV in the ab plane and 2.76 along c, with a root mean square of 2.99.", "The resistivity times λ is 20.2 × 10⁻¹⁶ Ω m² in the ab plane and 24.9 along c, with a harmonic mean of 21.5.", "The mean plasma frequency is 2.04 eV for the majority spin and 2.18 eV for the minority spin, which add in squares. In these sums the two spins have 0.73 and 0.48 states per eV and atom, with root-mean-square velocities of 3.14 and 4.14 × 10⁵ m/s. With one relaxation time, the current's spin polarisation is 7%, in favour of the minority spin.", "The remaining notes are on the crystal's structure and ground state.", "The magnetic order is undecided, since a rougher run with opposed spins, which are slight within the atomic spheres, ended near or below parallel spins and wasn't followed up. DFT often gives a metal weak moments that the real one lacks, so this one's may not be real."]}, "run_times": {"this_property": ["r²SCAN single point with band energies, 13 runs (11 atoms, 196 k-points, spin-polarised): from 44 s (bands at 26 k-points) to 3.3 min (bands at 629 k-points) on 16 vCPUs (Intel Xeon), summing to 21 min.", "BoltzTraP2, band interpolation and Boltzmann transport, 6 runs (11 atoms, 29 bands): from 3 s (126 irreducible k-points) to 34 s (1,887 irreducible k-points) on 4 vCPUs (AMD EPYC), summing to 60 s.", "Together these used 5.5 vCPU-hours."]}}